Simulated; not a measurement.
{"formula": "Mn2PdTe6", "space_group": "P-31m", "property": "plasma frequency and Fermi velocity", "method": {"name": "r²SCAN+rVV10", "program": "The DFT code and BoltzTraP2 26.3.1", "known_error": "In our tests on 28 metals, its plasma frequencies missed the measured ones by 13% in the median and were mostly too high, most of all in the magnets Fe and FeSn, at 1.7 and 2.6 times the measured."}, "notes": ["BoltzTraP2 interpolated the bands from 16719 irreducible k-points. The sums over the Fermi surface are at 300 K, without spin–orbit coupling. The plasma frequency is Drude's, unscreened. All electrons are taken to have one mean free path λ, which isn't calculated. Correlations that make electrons heavier are left out.", "These are the figures of the magnetic order that is given, and can change much with that order.", "The remaining notes are on the crystal's structure and ground state.", "r²SCAN+rVV10 can give a metal moments that are too large, or that the real one lacks, and can choose the wrong order."], "values": {"plasma_frequency_eV": 3.71, "rms_fermi_velocity_1e5_m_per_s": 5.77, "resistivity_times_mean_free_path_1e-16_ohm_m2": 22.1, "lowest_plasma_frequency_eV": 3.63, "highest_plasma_frequency_eV": 3.85, "resistivity_times_mean_free_path_along_best_axis_1e-16_ohm_m2": 20.9, "resistivity_times_mean_free_path_along_worst_axis_1e-16_ohm_m2": 22.7, "spin_polarisation_of_current_percent": 62}, "structure": {"cell": {"a": 6.879, "c": 5.649}, "sites": [["Mn", "2c", "1/3", "2/3", 0], ["Pd", "1a", 0, 0, 0], ["Te", "6k", 0.3333, 0, 0.2577]], "relaxed_in": "r²SCAN+rVV10", "starting_structure": "a calculated one from the Alexandria database"}, "ground_state": {"method": "r²SCAN+rVV10", "program": "dft", "energy_above_hull_meV_per_atom": 25, "magnetic_order": "ferromagnetic"}, "notes_on_the_results": {"notes": ["The plasma frequency is 3.63 eV in the ab plane and 3.85 along c, with a root mean square of 3.71.", "The resistivity times λ is 22.7 × 10⁻¹⁶ Ω m² in the ab plane and 20.9 along c, with a harmonic mean of 22.1.", "The mean plasma frequency is 3.33 eV for the majority spin and 1.62 eV for the minority spin, which add in squares. In these sums the two spins have 0.32 and 0.09 states per eV and atom, with root-mean-square velocities of 5.88 and 5.37 × 10⁵ m/s. With one relaxation time, the current's spin polarisation is 62%, in favour of the majority spin."]}, "run_times": {"this_property": ["r²SCAN+rVV10 single point with band energies, 52 runs (9 atoms, 576 k-points, spin-polarised): from 21 s (bands at 320 k-points) to 69 s (bands at 620 k-points) on 16 vCPUs (AMD EPYC), summing to 38 min.", "BoltzTraP2, band interpolation and Boltzmann transport, 5 runs (9 atoms): from 9 s (11 bands, 52 irreducible k-points) to 38 s (12 bands, 2,190 irreducible k-points) on 4 vCPUs (Intel Xeon), summing to 81 s.", "BoltzTraP2, band interpolation and Boltzmann transport, 2 runs (9 atoms, 12 bands): 2.3 min (6,000 irreducible k-points) and 24 min (16,719 irreducible k-points) on 32 vCPUs (Intel Xeon).", "Together these used 25 vCPU-hours."]}}